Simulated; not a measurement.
{"film": "amorphous InGaZnO₄ of low density (5.53 g/cm³)", "defect": "one added H", "method": "Plane-wave PAW DFT in VASP 6.6.1, with the potentials In_d, Ga_d_GW, Zn, O and H, at 450 eV, in a periodic amorphous cell of about 72 metal atoms, made self-consistent at the one k-point (¼, ¼, ¼). Each run begins with a rough one in PBEsol, which in a charged cell gives a BRMIX warning, as it starts from neutral atoms. Every run is a single point at a structure that r²SCAN relaxed in our DFT code, in a cell that a learned potential had quenched. A defect's structure is a minimum from a search about one site. It needn't be the lowest there, nor its charge the stable one. The cell has one defect for about 100 O, and a uniform background cancels any charge. Its O are matched to the perfect film's by the least movement, which also names any vacant site, and a distance from the defect is from the nearest of that site and its H. r²SCAN and LAK are meta-GGAs, and HSE06 is a screened hybrid. A shift is a core electron's binding energy, as XPS sees it, less its element's mean in the perfect cell. An initial-state shift has no hole, and is that of the depth of r²SCAN's 1s level, for the metals too. A shift with the hole comes from the cost in total energy of taking an electron from one atom's O 1s, In 3d, Ga 2p or Zn 2p shell and out of the cell, while the valence electrons relax, without spin, and the atoms and the other core electrons are held. That cost less the 1s level's depth is set against its mean over eight O, or two atoms of that metal, drawn at random from the perfect cell, and the difference is added to the initial-state shift. A defect's cell is aligned with the perfect one on the levels of the half of the atoms that lie furthest from the defect. The atoms described are any hydroxyl's O, the nearest metal to any H on metal and, where electrons are trapped, the nearby metal or pair of metals whose spheres gain most s electrons in r²SCAN. Beside an H, those must also match the metals that hold the electrons in our DFT code. If that leaves no O or no metal, the most changed one is added, which is that within 4 Å whose 1s level the defect moves most, up or down. In, Ga and Zn count as bonded to O within 2.65, 2.35 and 2.5 Å, and to H within 2.45, 2.2 and 2.25, and H to O within 1.3.", "film's_making": "The film is modelled by 8 cubic, periodic and stoichiometric cells of 168 atoms, with no surface and no hydrogen of their own. A learned potential cooled each from a melt, at 10 K/ps from 1,900 to 700 K, in a swollen box that it then released, which left it less dense, with wider voids. r²SCAN relaxed the cells to zero pressure, though a cube keeps a shear stress of about 1 GPa, and aged them: it put a vacancy (neutral, and +2) or a proton at each O, or a hydride beside each metal atom, relaxed, undid that and relaxed again, and kept any form that was over 0.04 eV lower with no O–O or metal–metal bond. A wider search can still find lower ones. A sputtered or ALD film isn't made so, and its structure may differ.", "known_errors": "An initial-state shift can have the wrong sign beside a defect: in our first 450 or so defects, r²SCAN's hole added 0.4 to 1.0 eV at a hydroxyl, and took 0.3 to 1.0 eV from a metal with trapped electrons, 0.2 ± 0.1 from a hydride's metal and 0.1 ± 0.2 from an O beside a vacancy. Beside a charged defect that was alone, with no free carriers, the shifts would be roughly 0.2 eV higher for each positive charge and lower for each negative one, which can be 100% of them, and that isn't added. The few drawn atoms leave the zero of the shifts with a hole unsure by about 0.04 eV, or 8% of a shift of 0.5 eV. In five defects' cells, a cutoff of 600 eV or four k-points moved r²SCAN's shifts by at most 0.01 eV, or 2% of their mean size. Between gases, such shifts were within about 5% of those of PySCF with all electrons, though each metal had only two or three gases. No larger cell was tried, and no second code has repeated a film.", "lab_check": "Against hydroxyls' measured O 1s shifts in eight crystalline hydroxides and oxyhydroxides, r²SCAN's were 14% (0.16 eV) off on average, mostly too small, which passes our bar of 25%. LAK's and HSE06's were 12% off. In amorphous InGaZnO₄, ZnGa₂O₄ and ZnAl₂O₄, seven separations of O 1s from a metal's line, less the same in that metal's own oxide, were 92% (0.23 eV) off in r²SCAN, which misses that bar, though the sources themselves scatter by 0.1 to 0.3 eV. The shifts of metal–metal bonds in GaSe and InSe had the right sign and were 33% too small, but are too few for a test. No shift at a vacancy or a hydride was checked.", "series": "XPS shifts: added H atoms in amorphous InGaZnO₄ of low density (5.53 g/cm³)", "cell": {"name": "cell 2, site 153", "atoms_with_no_defect": "In24 Ga24 Zn24 O96", "side_Å": 12.94, "film's_density_g/cm³": 5.53}, "charge": "−1", "hydrogen_is": "a hydroxyl", "atoms_within_4_Å_of_the_defect_or_described_below,_by_their_numbers_in_this_cell,_xyz_in_Å": "H 168: 0.00 0.00 0.00; O 133: 0.22 0.80 0.56; O 131: 0.40 -1.25 -1.14; In 17: 1.88 -0.13 1.70; O 89: -1.54 0.97 -1.77; Ga 31: -1.04 1.88 1.55; O 117: 0.75 -1.94 1.69; In 22: 0.33 2.36 -1.43; In 13: -1.50 -1.16 -2.06; Zn 52: 0.46 -2.86 -0.11; In 21: 2.28 -0.60 -2.02; O 118: 3.12 -0.05 -0.12; Ga 46: -1.13 -2.13 2.02; O 97: 1.34 1.14 -2.77; O 153: 0.02 3.42 0.40; O 86: -1.92 0.75 2.76; Zn 61: -2.97 -0.68 1.88; O 158: -2.48 2.56 0.64; O 125: 2.41 1.92 2.10; In 0: -3.50 1.33 -0.82; O 73: -1.00 -3.71 0.93", "about_this_form": ["In r²SCAN this form's highest filled level lies over the conduction edge or within 0.3 eV of it, so in a larger cell the band may take its electrons.", "Its H is bonded as at charge +1, and metals nearby trap the two further electrons. Except in Ga-rich films with no In, such forms nearly always lie over their site's form at +1 in HSE06, even with the Fermi level at the conduction edge."], "atoms": [{"line": "O 1s of atom 133", "is": "a hydroxyl's O", "neighbours_(and_how_many_O_each_metal_has)": "Ga at 1.94 Å (5 O), In at 2.22 Å (6 O), In at 2.53 Å (6 O); H at 0.999 Å", "from_the_defect_Å": 1.0, "in_the_perfect_film": "Ga at 1.84 Å (5 O), In at 2.10 Å (5 O), In at 2.15 Å (6 O)", "moved_from_there_Å": 0.35, "initial-state_shift_in_r²SCAN_eV": 1.07, "of_which_the_change_from_the_perfect_film_eV": 1.37, "shift_with_the_hole_eV": {"r²SCAN": 1.47, "LAK": 1.6, "HSE06": 1.48}}, {"line": "Ga 2p of atom 46", "is": "a metal with a share of the trapped electrons", "neighbours": "O at 1.87, 1.92 and 1.93 Å; nearest metal Zn at 2.34 Å", "from_the_defect_Å": 3.14, "in_the_perfect_film": "O at 1.80, 1.84, 1.87 and 1.88 Å; nearest metal Zn at 2.68 Å", "moved_from_there_Å": 0.39, "s_electrons_gained_in_r²SCAN": 0.12, "initial-state_shift_in_r²SCAN_eV": -0.23, "of_which_the_change_from_the_perfect_film_eV": -0.4, "shift_with_the_hole_eV": {"r²SCAN": -0.74, "LAK": -0.8, "HSE06": -0.83}}, {"line": "Zn 2p of atom 61", "is": "a metal with a share of the trapped electrons", "neighbours": "O at 1.97, 1.98 and 2.10 Å; nearest metal Ga at 2.34 Å", "from_the_defect_Å": 3.58, "in_the_perfect_film": "O at 1.88, 1.99, 2.01 and 2.03 Å; nearest metal In at 2.77 Å", "moved_from_there_Å": 1.02, "s_electrons_gained_in_r²SCAN": 0.09, "initial-state_shift_in_r²SCAN_eV": 0.45, "of_which_the_change_from_the_perfect_film_eV": 0.31, "shift_with_the_hole_eV": {"r²SCAN": -0.25, "LAK": -0.31, "HSE06": -0.36}}], "other_atoms_within_4_Å": {"columns": "the atom (and its neighbours), its distance from the defect in Å, its initial-state shift in r²SCAN, and the change in that from the perfect film, in eV", "rows": ["O 131 (In2Zn, was In2GaZn) 1.74 -0.28 -0.24", "In 17 (6 O, was 5 O) 2.54 0.29 0.25", "O 89 (In4) 2.54 -0.06 0.10", "Ga 31 (5 O) 2.65 0.01 0.17", "O 117 (InGaZn2) 2.68 -0.18 -0.27", "In 22 (6 O) 2.78 0.37 0.29", "In 13 (5 O) 2.80 0.03 -0.10", "Zn 52 (4 O) 2.90 -0.02 -0.20", "In 21 (6 O) 3.10 -0.13 0.06", "O 118 (In3Zn) 3.12 0.05 0.05", "O 97 (In2Ga) 3.28 -0.05 0.11", "O 153 (InGa2Zn) 3.44 0.28 0.08", "O 86 (GaZn3, was Ga2Zn2) 3.44 -0.33 -0.83", "O 158 (InGaZn) 3.62 -0.06 0.06", "O 125 (In2GaZn) 3.73 0.40 -0.07", "In 0 (6 O) 3.83 0.07 0.10", "O 73 (InGa2Zn) 3.96 0.22 -0.46"]}, "initial-state_shifts_in_r²SCAN_of_the_cell's_95_O_other_than_a_hydroxyl's": {"mean_change_from_the_perfect_film_of_the_10_within_4_Å_eV": -0.15, "greatest_eV": {"here": 0.68, "at_the_same_sites_in_the_perfect_film": 0.8}, "number_over_+0.8_eV": {"here": 0, "at_the_same_sites_in_the_perfect_film": 1}}, "rough_addition_to_the_shifts_beside_the_defect_if_it_were_alone,_with_no_background_or_free_carriers,_as_a_point_charge_in_the_film's_calculated_static_permittivity_eV": -0.24, "mean_seconds_for_one_hole_on_16_vCPUs,_with_the_last_two_starting_from_r²SCAN's_orbitals": {"the start in PBEsol": 263, "r²SCAN": 431, "LAK": 514, "HSE06": 3073}, "run_times": ["r²SCAN ground state, with core levels and field gradients, in VASP, 2 runs (168 to 169 atoms): 671 to 1,280 s each on 16 vCPUs (AMD EPYC, Intel Xeon).", "single points with a core hole in r²SCAN, then LAK, then HSE06, in VASP, 3 runs (169 atoms): 2,830 to 5,509 s each on 16 vCPUs (AMD EPYC, Intel Xeon).", "LAK ground state, with core levels and field gradients, in VASP (169 atoms): 919 s on 16 vCPUs (AMD EPYC).", "HSE06 ground state, with core levels and field gradients, in VASP (169 atoms): 2,919 s on 16 vCPUs (Intel Xeon)."]}